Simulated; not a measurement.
{"formula": "Ba2Ge2Se5", "space_group": "Pnma", "property": "phonon spectrum", "method": {"name": "harmonic phonons by finite displacements in r²SCAN+rVV10", "program": "The DFT code for the forces and phonopy 4.13 for the interpolation, with our own scripts for the force constants and sums", "known_error": "In our tests of r²SCAN on insulators without moments, the highest optical frequency at Γ, without any longitudinal shift, was typically 1.3% from the measured one (91 crystals) and the entropy at 298 K 1.2% (62), with nine in ten within about 6 and 4%, but one soft polar mode was 30% too low."}, "notes": ["The force constants are from frozen waves at 8 distinct wavevectors, on a superlattice that is at least 18 Å across.", "The LO–TO splitting is from Born charges and ε∞ found by perturbation theory with r²SCAN.", "The optical frequencies at Γ are without the shift of the longitudinal modes.", "The sums over the modes are given whether or not the crystal survives to each temperature, and leave out anharmonicity and thermal expansion.", "An instability between the calculated wavevectors could be missed, as could a weak one to a uniform strain.", "The Debye temperature is that of a Debye spectrum with the same mean frequency, and can lie far from the usual one, which rests on the sound waves.", "The dispersion's lines are in the reciprocal axes of the conventional cell, and run from Γ up to the wave that doubles the primitive cell. A point with * is interpolated, which is least sure for the lowest branches, and can make a real mode imaginary. At ζ = 0 the longitudinal modes have their shift for that direction. Only the lowest and the highest modes are listed, and … stands for the rest.", "Wavevectors q are in the reciprocal axes of the conventional cell.", "The remaining notes are on the crystal's structure and ground state.", "The gap in r²SCAN+rVV10 is typically 20 to 30% too narrow, by our tests."], "structure": {"cell": {"a": 12.621, "b": 9.147, "c": 9.167}, "sites": [["Ba", "8d", 0.1771, 0.0052, 0.1221], ["Ge", "4c", 0.4021, 0.25, 0.319], ["Ge", "4c", 0.464, 0.25, 0.9729], ["Se", "4c", 0.0058, 0.25, 0.9709], ["Se", "4c", 0.2216, 0.25, 0.387], ["Se", "4c", 0.2822, 0.25, 0.8807], ["Se", "8d", 0.059, 0.543, 0.6742]], "relaxed_in": "r²SCAN+rVV10", "starting_structure": "a calculated one from the Materials Project"}, "values": {"has_imaginary_modes": false, "highest_frequency_cm-1": 308, "optical_frequencies_at_gamma_cm-1": [34, 39, 42, 43, 45, 45, 47, 48, 52, 58, 58, 58, 58, 59, 60, 63, 63, 66, 67, 68, 68, 71, 73, 73, 73, 74, 75, 76, 76, 78, 79, 80, 83, 84, 86, 88, 89, 91, 92, 92, 96, 97, 98, 99, 100, 101, 102, 104, 105, 105, 107, 108, 108, 109, 109, 110, 112, 114, 117, 118, 119, 121, 122, 123, 123, 126, 127, 130, 131, 134, 135, 137, 138, 141, 141, 144, 145, 146, 149, 156, 158, 165, 168, 170, 170, 203, 204, 206, 206, 226, 226, 227, 230, 271, 271, 277, 278, 279, 280, 282, 290, 298, 298, 298, 298], "highest_longitudinal_frequency_at_gamma_cm-1": 308, "frequencies_at_zone_boundary_cm-1": {"q = (1/2, 0, 0)": [22, 22, 23, 23, 39, 39, 42, 42, 49, 49, 54, 54, 54, 54, 57, 57, 61, 61, 63, 63, 67, 67, 68, 68, 69, 69, 74, 74, 74, 74, 76, 76, 79, 79, 79, 79, 89, 89, 90, 90, 91, 91, 93, 93, 95, 95, 99, 99, 102, 102, 104, 104, 107, 107, 110, 110, 110, 110, 110, 110, 116, 116, 119, 119, 120, 120, 124, 124, 127, 127, 130, 130, 134, 134, 139, 139, 142, 142, 144, 144, 149, 149, 157, 157, 166, 166, 171, 171, 204, 204, 206, 206, 227, 227, 233, 233, 271, 271, 278, 278, 280, 280, 289, 289, 298, 298, 299, 299], "q = (0, 1/2, 1/2)": [25, 25, 32, 32, 43, 43, 45, 45, 45, 45, 51, 51, 54, 54, 54, 54, 59, 59, 65, 65, 67, 67, 69, 69, 69, 69, 74, 74, 74, 74, 81, 81, 83, 83, 86, 86, 86, 86, 89, 89, 92, 92, 94, 94, 99, 99, 100, 100, 101, 101, 101, 101, 105, 105, 107, 107, 107, 107, 109, 109, 113, 113, 115, 115, 126, 126, 126, 126, 127, 127, 130, 130, 137, 137, 139, 139, 143, 143, 143, 143, 150, 150, 153, 153, 171, 171, 173, 173, 205, 205, 205, 205, 225, 225, 227, 227, 274, 274, 275, 275, 279, 279, 285, 285, 298, 298, 300, 300], "q = (0, 1/2, 0)": [29, 29, 39, 39, 44, 44, 44, 44, 48, 48, 52, 52, 54, 54, 57, 57, 58, 58, 63, 63, 65, 65, 65, 65, 72, 72, 73, 73, 75, 75, 76, 76, 78, 78, 78, 78, 88, 88, 90, 90, 91, 91, 93, 93, 99, 99, 100, 100, 103, 103, 105, 105, 105, 105, 106, 106, 111, 111, 112, 112, 112, 112, 117, 117, 123, 123, 125, 125, 127, 127, 129, 129, 136, 136, 137, 137, 144, 144, 144, 144, 151, 151, 160, 160, 168, 168, 170, 170, 205, 205, 205, 205, 226, 226, 226, 226, 274, 274, 277, 277, 279, 279, 286, 286, 298, 298, 298, 298], "q = (0, 0, 1/2)": [30, 30, 38, 38, 45, 45, 47, 47, 49, 49, 50, 50, 53, 53, 54, 54, 54, 54, 60, 60, 63, 63, 66, 66, 69, 69, 72, 72, 75, 75, 80, 80, 82, 82, 87, 87, 87, 87, 88, 88, 92, 92, 93, 93, 97, 97, 99, 99, 101, 101, 104, 104, 104, 104, 108, 108, 109, 109, 112, 112, 114, 114, 117, 117, 122, 122, 124, 124, 128, 128, 130, 130, 136, 136, 140, 140, 144, 144, 144, 144, 147, 147, 157, 157, 167, 167, 182, 182, 204, 204, 206, 206, 226, 226, 229, 229, 270, 270, 279, 279, 279, 279, 285, 285, 298, 298, 305, 305], "q = (1/2, 1/2, 1/2)": [33, 33, 33, 33, 44, 44, 44, 44, 47, 47, 47, 47, 54, 54, 54, 54, 60, 60, 60, 60, 66, 66, 66, 66, 74, 74, 74, 74, 79, 79, 79, 79, 83, 83, 83, 83, 86, 86, 86, 86, 93, 93, 93, 93, 100, 100, 100, 100, 101, 101, 101, 101, 105, 105, 105, 105, 109, 109, 109, 109, 114, 114, 114, 114, 125, 125, 125, 125, 128, 128, 128, 128, 138, 138, 138, 138, 144, 144, 144, 144, 152, 152, 152, 152, 172, 172, 172, 172, 205, 205, 205, 205, 227, 227, 227, 227, 274, 274, 274, 274, 283, 283, 283, 283, 299, 299, 299, 299], "q = (1/2, 0, 1/2)": [35, 35, 40, 40, 41, 41, 42, 42, 49, 49, 54, 54, 54, 54, 55, 55, 58, 58, 61, 61, 62, 62, 62, 62, 67, 67, 71, 71, 77, 77, 80, 80, 82, 82, 85, 85, 87, 87, 88, 88, 89, 89, 94, 94, 95, 95, 99, 99, 100, 100, 103, 103, 106, 106, 107, 107, 108, 108, 112, 112, 115, 115, 116, 116, 122, 122, 124, 124, 127, 127, 131, 131, 135, 135, 139, 139, 145, 145, 145, 145, 148, 148, 157, 157, 168, 168, 178, 178, 204, 204, 206, 206, 228, 228, 229, 229, 270, 270, 279, 279, 281, 281, 283, 283, 298, 298, 305, 305], "q = (1/2, 1/2, 0)": [37, 37, 37, 37, 43, 43, 43, 43, 51, 51, 51, 51, 57, 57, 57, 57, 63, 63, 63, 63, 65, 65, 65, 65, 70, 70, 70, 70, 76, 76, 76, 76, 78, 78, 78, 78, 86, 86, 86, 86, 93, 93, 93, 93, 100, 100, 100, 100, 102, 102, 102, 102, 107, 107, 107, 107, 112, 112, 112, 112, 115, 115, 115, 115, 124, 124, 124, 124, 128, 128, 128, 128, 137, 137, 137, 137, 144, 144, 144, 144, 155, 155, 155, 155, 168, 168, 168, 168, 205, 205, 205, 205, 227, 227, 227, 227, 274, 274, 274, 274, 284, 284, 284, 284, 298, 298, 298, 298]}, "dispersion_cm-1": {"(ζ, 0, 0)": {"ζ = 0": [0, 0, 0, 34, 39, 42, 43, 45, 45, 47, 48, 52, 58, 58, 58, 58, 59, 60, "…", 290, 298, 298, 298, 299], "ζ = 1/4*": [11, 11, 22, 32, 34, 36, 43, 48, 49, 49, 50, 54, 55, 57, 58, "…", 290, 298, 298, 299, 299], "ζ = 1/2": [22, 22, 23, 23, 39, 39, 42, 42, 49, 49, 54, 54, 54, 54, 57, 57, 61, 61, 63, 63, 67, 67, 68, 68, 69, 69, 74, 74, 74, 74, 76, 76, "…", 278, 278, 280, 280, 289, 289, 298, 298, 299, 299]}, "(0, ζ, 0)": {"ζ = 0": [0, 0, 0, 34, 39, 42, 43, 45, 45, 47, 48, 52, 58, 58, 58, 58, 59, 60, "…", 290, 298, 298, 298, 298], "ζ = 1/4*": [15, 21, 27, 39, 41, 42, 43, 44, 47, 48, 51, 52, 54, 56, 57, "…", 289, 298, 298, 298, 298], "ζ = 1/2": [29, 29, 39, 39, 44, 44, 44, 44, 48, 48, 52, 52, 54, 54, 57, 57, 58, 58, 63, 63, 65, 65, 65, 65, 72, 72, 73, 73, 75, 75, "…", 277, 277, 279, 279, 286, 286, 298, 298, 298, 298]}, "(0, 0, ζ)": {"ζ = 0": [0, 0, 0, 34, 39, 42, 43, 45, 45, 47, 48, 52, 58, 58, 58, 59, 60, "…", 290, 298, 298, 298, 308], "ζ = 1/4*": [16, 21, 26, 40, 41, 43, 44, 44, 46, 47, 50, 51, 53, 55, 57, "…", 288, 297, 298, 301, 307], "ζ = 1/2": [30, 30, 38, 38, 45, 45, 47, 47, 49, 49, 50, 50, 53, 53, 54, 54, 54, 54, 60, 60, 63, 63, 66, 66, 69, 69, 72, 72, 75, 75, 80, 80, "…", 279, 279, 279, 279, 285, 285, 297, 297, 305, 305]}}, "density_of_states": {"bin_width_cm-1": 20, "percent_of_modes": [0, 4, 12, 14, 14, 16, 11, 7, 4, 0, 4, 4, 0, 5, 5, 1]}, "mean_frequency_cm-1": 126, "mean_frequency_by_element_cm-1": {"Ba": 80, "Ge": 169, "Se": 127}, "debye_temperature_of_the_mean_frequency_K": 241, "widest_gap_cm-1": 35, "branch_groups": [{"branches": 88, "range_cm-1": [0, 185], "kinetic_energy_percent": {"Se": 56, "Ba": 27, "Ge": 16}}, {"branches": 4, "range_cm-1": [203, 206], "kinetic_energy_percent": {"Se": 99}}, {"branches": 4, "range_cm-1": [225, 235], "kinetic_energy_percent": {"Ge": 52, "Se": 48}}, {"branches": 8, "range_cm-1": [270, 290], "kinetic_energy_percent": {"Ge": 62, "Se": 38}}, {"branches": 4, "range_cm-1": [297, 308], "kinetic_energy_percent": {"Ge": 62, "Se": 37}}], "zero_point_energy_meV_per_atom": 23.4, "vibrational_free_energy_meV_per_atom": {"50 K": 22, "100 K": 15, "200 K": -11, "298 K": -49, "600 K": -210, "1000 K": -484}, "vibrational_entropy_J_per_K_mol_atoms": {"50 K": 7.2, "100 K": 17.9, "200 K": 32.6, "298 K": 42.0, "600 K": 59.0, "1000 K": 71.7}, "isochoric_heat_capacity_J_per_K_mol_atoms": {"50 K": 11.6, "100 K": 18.8, "200 K": 22.9, "298 K": 24.0, "600 K": 24.7, "1000 K": 24.9}, "isochoric_specific_heat_at_298_K_J_per_g_K": 0.265, "mean_on_site_force_constant_N_per_m": {"Ba": 58, "Ge": 159, "Se": 94}, "rms_displacement_along_one_axis_at_298_K_Å": {"Ba": 0.117, "Ge": 0.121, "Se": 0.12}, "rms_displacement_along_one_axis_at_0_K_Å": {"Ba": 0.042, "Ge": 0.047, "Se": 0.047}, "rms_displacement_by_axis_at_298_K_Å": {"Ba": {"a": 0.119, "b": 0.108, "c": 0.124}, "Ge": {"a": 0.113, "b": 0.132, "c": 0.117}, "Se": {"a": 0.117, "b": 0.121, "c": 0.123}}}, "ground_state": {"method": "r²SCAN+rVV10", "program": "dft", "energy_above_hull_meV_per_atom": 0, "magnetic_order": "none"}, "notes_on_the_results": {"notes": ["The zone's boundary is listed only where a wave doubles the cell. The softest mode there has 48% of its kinetic energy on Se, 33% on Ba and 19% on Ge, and moves the atoms mostly along c."]}, "run_times": {"this_property": ["r²SCAN+rVV10 single point, 138 runs: from 27 s (36 atoms, 32 k-points) to 5.0 min (72 atoms, 16 k-points) on 16 vCPUs, summing to 3.3 h.", "r²SCAN DFPT permittivity and Born charges with their ground state (36 atoms, 3×3×3 k-mesh, further k-points of its own for the field's response): 89 s on 16 vCPUs (AMD EPYC).", "phonopy, phonon spectrum and thermal properties from given force constants (36 atoms): 7 s on 4 vCPUs (AMD EPYC).", "phonopy, phonon density of states from given force constants (36 atoms): 2 s on 4 vCPUs (AMD EPYC).", "phonopy, phonon dispersion from given force constants (36 atoms): 3 s on 4 vCPUs (AMD EPYC).", "Together these used 54 vCPU-hours."]}}